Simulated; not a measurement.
{"formula": "Sc6PdIn3", "space_group": "P2_1/m", "property": "orbital make-up of the electronic states", "method": {"name": "r²SCAN, with Löwdin's projections of the states", "program": "our DFT code", "known_error": "In our tests on 61 crystals, our DFT code and VASP agreed within 0.05 eV on a centre and 1 point on a share nine times in ten, but another choice of orbitals often changes a share by 10 to 60% of itself, and typically moves a centre by 0.1 eV, or by 0.3 for an early metal's d and 0.7 for a metal's p."}, "notes": ["Our DFT code projects the states on free atoms' orbitals, made orthogonal by Löwdin's method, and our own script averages over energy, so counts and shares are approximate.", "A shell's centre is the mean energy of the middle 80% of its filled states, over all its element's atoms, and its marks are the means around their 10% and 90% points. Its count includes its share of the bonds, so a formally empty shell has one too.", "Energies are from the Fermi level, and states are counted down to −12 eV, or −17 for Sc 3d, In 5s and In 5p. A shell may have gaps between its marks, so its centre is a mean and needn't be a level. Weight in a distant band can pull a mark far out, and the centre too.", "Densities of states are of both spins, and are converged to about 5%, except beside narrow peaks and in dips. Those at the Fermi level are averaged over about 0.1 eV, so beside a steep edge they take in its tail.", "The rest of the states lies in shells that aren't named, such as most elements' outer s, or in no orbital, as between the atoms. Most metals' empty p shells aren't projected on, so their neighbours' counts and shares take in part of that weight.", "The d shell of Sc is wide enough to take in part of the neighbours' states, so its weight in the filled states and at the Fermi level can be too high.", "These states are calculated without spin–orbit coupling, which would split In 5p.", "The remaining notes are on the crystal's structure and ground state.", "r²SCAN can give a metal moments that are too large, or that the real one lacks, and can choose the wrong order."], "caution": "The crystal's structure or ground state is in some doubt; see the notes after the results.", "values": {"filled_shells": {"Sc 3d": {"electrons_per_atom": 1.8, "centre_eV": -1.41, "lower_mark_eV": -4.2, "upper_mark_eV": -0.2}, "Pd 4d": {"electrons_per_atom": 9.2, "centre_eV": -3.56, "lower_mark_eV": -3.9, "upper_mark_eV": -2.8}, "In 5s": {"electrons_per_atom": 1.2, "centre_eV": -5.86, "lower_mark_eV": -7.6, "upper_mark_eV": -2.8}, "In 5p": {"electrons_per_atom": 2.6, "centre_eV": -2.23, "lower_mark_eV": -5.2, "upper_mark_eV": -0.7}}, "states_at_the_fermi_level_per_eV_per_atom": 0.74, "mean_states_per_eV_per_atom_in_ranges_from_the_fermi_level": {"−1.5 to 0 eV": 0.73, "−0.3 to 0 eV": 0.93, "0 to 0.3 eV": 0.67, "0 to 1.5 eV": 0.99}, "shares_at_the_fermi_level_percent": {"Sc 3d": 74, "In 5p": 13, "Pd 4d": 2, "In 5s": 1, "the rest": 9}, "states_at_the_fermi_level_per_eV_per_atom_of_its_element": {"Sc 3d": 0.91, "Pd 4d": 0.18, "In 5s": 0.023, "In 5p": 0.32}}, "structure": {"cell": {"a": 8.53, "b": 4.944, "c": 10.932, "beta": 106.72}, "sites": [["Sc", "2e", 0.0403, 0.25, 0.4172], ["Sc", "2e", 0.2943, 0.25, 0.0074], ["Sc", "2e", 0.3609, 0.25, 0.3245], ["Sc", "2e", 0.4047, 0.25, 0.6183], ["Sc", "2e", 0.6542, 0.25, 0.1934], ["Sc", "2e", 0.8182, 0.25, 0.8324], ["Pd", "2e", 0.5188, 0.25, 0.8653], ["In", "2e", 0.1224, 0.25, 0.7222], ["In", "2e", 0.7251, 0.25, 0.5304], ["In", "2e", 0.9778, 0.25, 0.1178]], "relaxed_in": "r²SCAN", "starting_structure": "a calculated one from the Alexandria database"}, "ground_state": {"method": "r²SCAN", "program": "our DFT code", "energy_above_hull_meV_per_atom": 81, "magnetic_order": "antiferromagnetic", "kind_of_order_is_decided_in_this_method": false}, "notes_on_the_results": {"notes": ["Within 1.5 eV of the Fermi level the density of states, per eV and atom and averaged over about 0.1 eV, is highest (1.36) at the upper end of that range. Within 1.5 eV of the Fermi level it is lowest (0.49) at −0.65 eV.", "The remaining notes are on the crystal's structure and ground state.", "The magnetic order is undecided, since the lowest states are too close to rank with confidence."]}, "run_times": {"this_property": ["Our DFT code, r²SCAN single point with density of states (40 atoms, 105 k-points, 416-point k-mesh for the density of states, spin-polarised): 11 min on 16 vCPUs (Intel Xeon)."]}}